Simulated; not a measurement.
{"formula": "AuIrTe2", "space_group": "R-3m", "property": "band gap", "method": {"name": "HSE06, without phonons or spin–orbit coupling, but for the values that name the coupling", "program": "dft", "known_error": "In our tests on nine compounds of Pd, Pt or Ir without moments, none an oxide, fluoride or chloride, HSE06 missed the measured gap by 0.3 eV on average, either way."}, "notes": ["In our tests on eight semiconductors of Ru or Ir, HSE06's gaps were 0.3 eV wider than measured on average, and r²SCAN's were the nearer in six.", "HSE06's band edges were sought on its k-mesh, at points where the ground state's bands lie at or near their edges, and where its own levels pointed to a narrower gap. So a place that symmetry doesn't fix is usually taken from those bands, and is only rough.", "The change that spin–orbit coupling makes to the gap is from HSE06 made self-consistent with it.", "Coordinates of k are in the reciprocal axes of the conventional cell."], "structure": {"cell": {"a": 3.989, "c": 23.327}, "sites": [["Au", "3a", 0, 0, 0], ["Ir", "3b", 0, 0, 0.5], ["Te", "6c", 0, 0, 0.1105]], "relaxed_in": "r²SCAN+rVV10", "starting_structure": "a calculated one from the Alexandria database"}, "values": {"band_gap_eV": 0.73, "gap_type": "indirect", "valence_top_at": "zone-boundary point k = (0, 0, 1.5)", "conduction_bottom_at": "near k = (0, 0.34, 0.82)", "least_direct_gap_eV": 1.94, "least_direct_gap_at": "near k = (0.03, 0.25, 0.78)", "band_gap_with_spin_orbit_eV": 0.34, "least_direct_gap_with_spin_orbit_eV": 1.76}, "ground_state": {"method": "r²SCAN+rVV10", "program": "dft", "energy_above_hull_meV_per_atom": 124, "band_gap_eV": 0.32, "band_gap_with_spin_orbit_eV": 0.0, "magnetic_order": "none"}, "notes_on_the_results": {"notes": ["The remaining notes are on the crystal's structure and ground state.", "Spin–orbit coupling takes the ground state's density of states at the Fermi level from 0.00 to 0.02 per eV per atom."]}, "run_times": {"this_property": ["HSE06 single point with band energies, 2 runs (4 atoms, bands at 3 k-points): 8 s (49 k-points) and 18 s (196 k-points) on 16 vCPUs (AMD EPYC).", "HSE06 single point (4 atoms, 196 k-points): 12 s on 16 vCPUs (AMD EPYC).", "HSE06+SOC single point with band energies (4 atoms, 49 k-points, bands at 3 k-points): 37 s on 16 vCPUs (AMD EPYC).", "Together these used 20 vCPU-minutes."]}}